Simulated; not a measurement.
{"formula": "Cs4Pb9", "space_group": "P2_1/c", "property": "Bader charges", "method": {"name": "r²SCAN, with Bader's analysis of the density", "program": "our DFT code", "known_error": "In our tests on over 100 crystals, our DFT code's and VASP's mean charges of an element differed by 0.01 e in the median, and by about 0.3 e at most, in perchlorates, where our DFT code's match a calculation with all the electrons."}, "notes": ["Sites are numbered by element in the order of the structure's list, and are given only where an element's atoms differ by 0.05 e or more.", "A Bader charge is not an oxidation state: in a salt it's usually smaller, and in an alloy it also counts how the atoms share the space.", "Our own script averages the atoms' charges, and gives any maximum of the density on a bond between two like atoms of a non-metal or metalloid to those atoms.", "The values leave out spin–orbit coupling.", "The remaining notes are on the crystal's structure and ground state.", "With spin–orbit coupling a gap in r²SCAN is usually too narrow, so it needn't be nearer the real one than the gap without."], "caution": "The crystal's structure or ground state is in some doubt; see the notes after the results.", "values": {"mean_charges_e": {"Cs": 0.72, "Pb": -0.32}, "charges_of_unlike_sites_e": {"Pb1": -0.19, "Pb2": -0.44, "Pb3": -0.47, "Pb4": -0.31, "Pb5": -0.23, "Pb6": -0.24, "Pb7": -0.41, "Pb8": -0.27, "Pb9": -0.34}, "mean_basin_volumes_Å3": {"Cs": 46.2, "Pb": 45.9}}, "structure": {"cell": {"a": 10.199, "b": 15.2, "c": 17.562, "beta": 115.15}, "sites": [["Cs", "4e", 0.1363, 0.2331, 0.1193], ["Cs", "4e", 0.2343, 0.573, 0.3405], ["Cs", "4e", 0.2802, 0.55, 0.0186], ["Cs", "4e", 0.3008, 0.229, 0.9058], ["Pb", "4e", 0.0392, 0.5778, 0.5977], ["Pb", "4e", 0.1016, 0.6563, 0.776], ["Pb", "4e", 0.1031, 0.7174, 0.1351], ["Pb", "4e", 0.2917, 0.6845, 0.5608], ["Pb", "4e", 0.2954, 0.0066, 0.2772], ["Pb", "4e", 0.3177, 0.0136, 0.1034], ["Pb", "4e", 0.4383, 0.6729, 0.8704], ["Pb", "4e", 0.4439, 0.7051, 0.2269], ["Pb", "4e", 0.4493, 0.0977, 0.7563]], "relaxed_in": "r²SCAN", "starting_structure": "a measured one from the Crystallography Open Database"}, "ground_state": {"method": "r²SCAN", "program": "our DFT code", "energy_above_hull_meV_per_atom": 0, "magnetic_order": "none"}, "notes_on_the_results": {"notes": ["The basins leave out 3% of the cell, where the density is under 0.001 electrons per bohr³.", "The remaining notes are on the crystal's structure and ground state.", "Its volume ends 6% larger than in the measured structure from which it began, which is beyond the usual error.", "The ground state's band edges weren't searched for again with spin–orbit coupling, so its gap with that may be too wide.", "Spin–orbit coupling narrows the gap in r²SCAN little, if at all. In our tests on such compounds of Pb, Bi or Po, that gap was typically 20 to 30% narrower than HSE06's, which may itself be too wide."]}, "run_times": {"this_property": ["Our DFT code, r²SCAN single point with Bader charges (52 atoms, 20 k-points): 58 s on 16 vCPUs (AMD EPYC)."]}}